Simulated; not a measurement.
{"formula": "ScHfFe2", "space_group": "P4/mmm", "property": "magnetocrystalline anisotropy and orbital moments", "method": {"name": "r²SCAN with spin–orbit coupling, in the projected form, by second variation, summed by tetrahedra", "program": "dft", "known_error": "On 20 ferromagnetic metals in our tests, given their measured structures and orders, it had the measured easy direction for 16 and the anisotropy constant within a factor of two for 10, but another order can reverse its sign. r²SCAN has no unique form for spins that can tilt. On 60 random magnets with small cells, in the DFT code but with smearing, older PAW data and coarser k-meshes, the spin–orbit part in its multicollinear form, which we trust less, differed from the projected form's by a median of 21%, and had the other sign for 6. In the projected form, second variation came within 10% of self-consistent runs for 56 of the 58 of those that had both."}, "notes": ["With so heavy an element, second variation can be a third off a self-consistent result.", "The anisotropy is for 0 K, and includes the dipolar energy. We haven't tested the orbital moments against measurements.", "The remaining notes are on the crystal's structure and ground state.", "r²SCAN puts the magnetic metals Cr, Fe and Co too low in energy beside many of their compounds, so one that has been made can seem unstable, most of all where that element is among its competing phases.", "r²SCAN can give a metal moments that are too large, or that the real one lacks, and can choose the wrong order."], "caution": "The crystal's structure or ground state is in some doubt; see the notes after the results.", "values": {"anisotropy_constant_MJ_per_m3": -4.5, "anisotropy_energy_meV_per_magnetic_atom": -0.92, "easy_plane_at_right_angles_to": "c", "direction_is_clear_of_the_k_point_error": true, "orbital_moments_μB": {"spins along c": {"Fe": 0.054}, "spins along b": {"Fe": 0.059}}}, "structure": {"cell": {"a": 3.227, "c": 6.271}, "sites": [["Sc", "1a", 0, 0, 0], ["Hf", "1b", 0, 0, 0.5], ["Fe", "2h", 0.5, 0.5, 0.2687]], "relaxed_in": "r²SCAN", "starting_structure": "a calculated one from the Alexandria database"}, "ground_state": {"method": "r²SCAN", "program": "dft", "energy_above_hull_meV_per_atom": 197, "magnetic_order": "antiferromagnetic"}, "notes_on_the_results": {"notes": ["In the calculated order, spins are parallel out to 2.90 Å, and opposed in half of the Fe–Fe pairs at 3.23 Å and in none at 3.37 Å. The real crystal's pattern can be another.", "Spin–orbit coupling is added to the collinear state by second variation. In r²SCAN the spin moments within atomic spheres are Fe ±2.11 μB.", "The spins lie in the plane at right angles to c. Along c they cost 0.92 meV per magnetic atom more, so K = −4.50 MJ/m³, to within about 0.07 from the k-points and how they are summed. The order has less symmetry than the crystal, and this is for the domain whose spins are reversed by the shortest step along b and kept by that along a.", "In meV per magnetic atom, the energy along b less that along c is made of −0.93 from spin–orbit coupling in second variation with smearing, −0.02 from removing the smearing and +0.04 from the dipolar fields between the atoms (without a sample's shape). Half the change in each element's spin–orbit energy is Sc −0.03, Hf −0.86, Fe −0.02. That splits what two elements cause together equally between them, and would add up to the first part if second order were exact.", "Orbital moments are means over a site's atoms, projected on orthogonalised (Löwdin) atomic orbitals, in second variation, and positive where parallel to the atom's spin.", "The dipolar part is summed over the spin density of the run without spin–orbit coupling. It leaves out each atom's field on itself, taking an atom to be all the points that lie nearest to it. With touching spheres as the atoms, it would be +0.03 meV per magnetic atom, in place of +0.04.", "In its projected form, r²SCAN sees the spin density only along the direction that is being tested, so a tilt of the spins away from that direction has no exchange field.", "The finest k-mesh has 2,592 points. The directions' energies are summed on it by tetrahedra, which have no smearing but converge more slowly with the k-mesh. The density, the spin and orbital moments and the elements' shares have a Gaussian smearing of 0.1 eV. The PAW data and the cutoff, of 561 eV, are the defaults of the DFT code.", "The remaining notes are on the crystal's structure and ground state.", "In its magnetic order, a distortion strains the crystal by up to 2.2%, which is averaged out in the structure that is given."]}, "run_times": {"this_property": ["r²SCAN single point (8 atoms, 324 k-points, spin-polarised): 18 s on 8 vCPUs (Intel Xeon).", "NumPy and SciPy, dipolar sum over the spin density: 2 s on 8 vCPUs (Intel Xeon).", "r²SCAN single point with force-theorem magnetic anisotropy, continued from the converged state (8 atoms, 324 k-points, 2,592-point k-mesh for the non-self-consistent bands, spin-polarised): 2.7 min on 8 vCPUs (Intel Xeon).", "Together these used 24 vCPU-minutes."]}}